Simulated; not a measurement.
{"series": "Al (in place of Rh) paired with another guest in Rh", "what_changes": "the other guest", "about": "These values are gathered from the members' own records, and the series may have further members that aren't given here. A pair of members is compared in the methods that have both. The methods disagree on it if two put it in opposite orders, each by more than any stated margin, and it's otherwise too close to tell if one is within that margin. Signs are counted likewise. A percentage is null where the mean size is within the margin. Agreement between methods doesn't show that they're right.", "quantities": [{"quantity": "the greatest binding energy among the forms calculated, positive where the two attract, in eV", "methods_and_checks": ["Plane-wave PAW DFT in VASP 6.6.1, at 0 K and with no zero-point energy, in one periodic supercell of the ideal crystal. The learned potential PET-MAD proposed starts, and r²SCAN relaxed them. PBEsol and RPBE are single points on those structures, scaled to each one's own volume, and might themselves prefer others. All three share r²SCAN's corrections for a denser k-mesh and for elastic images. Against five measured pairs of substitutional metals in Cu and Ag, r²SCAN's mean error is 0.03 eV (29%), and it missed our mark on their differences, so close members may be out of order. It binds six measured pairs with interstitial guests in Nb and Ta 8 to 80% too weakly, which met our mark for two interstitials, and missed it for an interstitial with a substitutional guest. Compounds haven't been checked. In three tests in Al and Cu, a larger cell moved r²SCAN's values by 0.001 to 0.08 eV (2 to 60%)."], "members": [{"member": "Al (in place of Rh)", "note": "r²SCAN's are 4.66 Å apart.", "r²SCAN": -0.037, "PBEsol": -0.022, "RPBE": -0.026}, {"member": "C (between the sites)", "note": "r²SCAN's are 3.36 Å apart.", "r²SCAN": 0.111, "PBEsol": 0.123, "RPBE": 0.113}, {"member": "H (between the sites)", "note": "r²SCAN's are 3.30 Å apart.", "r²SCAN": 0.051, "PBEsol": 0.052, "RPBE": 0.049}, {"member": "N (between the sites)", "note": "r²SCAN's are 3.38 Å apart.", "r²SCAN": 0.117, "PBEsol": 0.134, "RPBE": 0.121}, {"member": "O (between the sites)", "note": "r²SCAN's are 1.76 Å apart. Its own record lists doubts.", "r²SCAN": 0.856, "PBEsol": 0.858, "RPBE": 0.799}], "agreement": {"margin": 0.02, "all methods": {"on_each_member's_sign": {"agree": 5, "disagree": 0}, "on_each_pair's_order": {"agree": 9, "disagree": 0, "too_close_to_tell": 1}}, "PBEsol against r²SCAN": {"on_each_member's_sign": {"agree": 5, "disagree": 0}, "on_each_pair's_order": {"agree": 9, "disagree": 0, "too_close_to_tell": 1}, "mean_difference": 0.0094, "mean_absolute_difference_as_percent_of_the_mean_size": 4.0, "mean_absolute_difference_in_changes_between_members_as_percent_of_their_mean_size": 2.4}, "RPBE against r²SCAN": {"on_each_member's_sign": {"agree": 5, "disagree": 0}, "on_each_pair's_order": {"agree": 9, "disagree": 0, "too_close_to_tell": 1}, "mean_difference": -0.0084, "mean_absolute_difference_as_percent_of_the_mean_size": 6.5, "mean_absolute_difference_in_changes_between_members_as_percent_of_their_mean_size": 7.7}}}, {"quantity": "the binding energy of the closest form calculated (r²SCAN's lowest of any within 0.15 Å of the least distance), positive where the two attract, in eV", "methods_and_checks": ["Plane-wave PAW DFT in VASP 6.6.1, at 0 K and with no zero-point energy, in one periodic supercell of the ideal crystal. The learned potential PET-MAD proposed starts, and r²SCAN relaxed them. PBEsol and RPBE are single points on those structures, scaled to each one's own volume, and might themselves prefer others. All three share r²SCAN's corrections for a denser k-mesh and for elastic images. Against five measured pairs of substitutional metals in Cu and Ag, r²SCAN's mean error is 0.03 eV (29%), and it missed our mark on their differences, so close members may be out of order. It binds six measured pairs with interstitial guests in Nb and Ta 8 to 80% too weakly, which met our mark for two interstitials, and missed it for an interstitial with a substitutional guest. Compounds haven't been checked. In three tests in Al and Cu, a larger cell moved r²SCAN's values by 0.001 to 0.08 eV (2 to 60%)."], "members": [{"member": "Al (in place of Rh)", "note": "r²SCAN's are 2.82 Å apart.", "r²SCAN": -0.177, "PBEsol": -0.168, "RPBE": -0.171}, {"member": "C (between the sites)", "note": "r²SCAN's are 2.17 Å apart.", "r²SCAN": -0.324, "PBEsol": -0.327, "RPBE": -0.317}, {"member": "H (between the sites)", "note": "r²SCAN's are 2.12 Å apart.", "r²SCAN": -0.119, "PBEsol": -0.115, "RPBE": -0.114}, {"member": "N (between the sites)", "note": "r²SCAN's are 2.08 Å apart.", "r²SCAN": -0.122, "PBEsol": -0.106, "RPBE": -0.121}, {"member": "O (between the sites)", "note": "r²SCAN's are 1.76 Å apart. Its own record lists doubts.", "r²SCAN": 0.856, "PBEsol": 0.858, "RPBE": 0.799}], "agreement": {"margin": 0.02, "all methods": {"on_each_member's_sign": {"agree": 5, "disagree": 0}, "on_each_pair's_order": {"agree": 9, "disagree": 0, "too_close_to_tell": 1}}, "PBEsol against r²SCAN": {"on_each_member's_sign": {"agree": 5, "disagree": 0}, "on_each_pair's_order": {"agree": 9, "disagree": 0, "too_close_to_tell": 1}, "mean_difference": 0.0056, "mean_absolute_difference_as_percent_of_the_mean_size": 2.1, "mean_absolute_difference_in_changes_between_members_as_percent_of_their_mean_size": 1.9}, "RPBE against r²SCAN": {"on_each_member's_sign": {"agree": 5, "disagree": 0}, "on_each_pair's_order": {"agree": 9, "disagree": 0, "too_close_to_tell": 1}, "mean_difference": -0.0076, "mean_absolute_difference_as_percent_of_the_mean_size": 4.8, "mean_absolute_difference_in_changes_between_members_as_percent_of_their_mean_size": 5.5}}}]}